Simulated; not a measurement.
{"formula": "Y3CTe2", "space_group": "Immm", "property": "relaxed structure and formation energy", "method": {"name": "r²SCAN+rVV10", "program": "dft"}, "notes": ["A learned potential took the relaxation's first steps, and DFT finished it. No distortion of lower symmetry was looked for, except any that an order of spins or orbitals brings, so the crystal may be unstable against one.", "The values with spin–orbit coupling rest on a further run, with no atom moved. All the others leave it out.", "The hull is built from a list of measured and predicted phases of these elements, in the same method. Most of those were relaxed by a learned potential and then loosely by DFT, which in a few left the potential's cell as it was.", "In our tests the cohesive energies of 22 transition metals missed by 0.4 eV per atom on average, and a compound carries its elements' errors in proportion.", "The states at the Fermi level are averaged over about 0.1 eV.", "A label such as Y1 counts that element's sites, in the structure's order.", "Our list of phases has no other structure of this formula, so none was compared."], "values": {"formation_energy_eV_per_atom": -1.207, "energy_above_hull_meV_per_atom": 70, "cohesive_energy_eV_per_atom": 5.5, "band_gap_eV": 0.0, "states_at_fermi_level_per_eV_per_atom": 0.36, "unenhanced_sommerfeld_coefficient_mJ_per_K2_per_mol_of_atoms": 0.86, "density_g_per_cm3": 6.0, "volume_Å3_per_atom": 24.63, "magnetic_order": "none", "formation_energy_with_spin_orbit_eV_per_atom": -1.201, "band_gap_with_spin_orbit_eV": 0.0, "states_at_fermi_level_with_spin_orbit_per_eV_per_atom": 0.36, "dimensions_of_bonding": 3, "is_polar": false, "nearest_neighbours_Å": {"Y–C": 2.51, "Y–Te": 3.01}, "neighbours": {"Y1": "2 C at 2.91 Å and 4 Te at 3.05 Å [YC₂Te₄ octahedron, angles 79 to 101°]", "Y2": "2 C at 2.51 Å (101° apart), 4 Te (2 at 3.01 and 2 at 3.24 Å) and 1 Y at 3.21 Å [YC₂Te₄ octahedron, angles 73 to 101°]", "C": "6 Y (4 at 2.51 and 2 at 2.91 Å)", "Te": "6 Y (2 at 3.01, 2 at 3.05 and 2 at 3.24 Å)"}, "lowest_mixture_of_other_formulas": [{"formula": "Y6CTe5", "space_group": "C2/m", "share_of_atoms": 0.5, "formation_energy_eV_per_atom": -1.436, "structure_is_from": "Alexandria"}, {"formula": "Y2CTe", "space_group": "P6_3/mmc", "share_of_atoms": 0.5, "formation_energy_eV_per_atom": -1.118, "structure_is_from": "OQMD"}], "energy_above_that_mixture_meV_per_atom": 70}, "structure": {"cell": {"a": 3.865, "b": 5.828, "c": 13.121}, "sites": [["Y", "2a", 0, 0, 0], ["Y", "4i", 0, 0, 0.3776], ["C", "2d", 0.5, 0, 0.5], ["Te", "4j", 0.5, 0, 0.1796]], "relaxed_in": "r²SCAN+rVV10", "before_relaxation": {"source": "a calculated one from the Alexandria database", "space_group": "Immm", "cell": {"a": 3.872, "b": 5.844, "c": 13.282}, "sites": [["Y", "2a", 0, 0, 0], ["Y", "4i", 0, 0, 0.379], ["C", "2d", 0.5, 0, 0.5], ["Te", "4j", 0.5, 0, 0.1796]]}}, "notes_on_the_results": {"notes": ["Through its 2 C and 4 Te, each Y shares edges with 12 Y, and corners with 6 Y (Y–C/Te–Y 151 to 180°).", "The formation energy is relative to hcp Y (ferromagnetic in r²SCAN+rVV10, unlike the real metal; the moments lower that metal by about 40 meV per Y atom), graphite and trigonal Te.", "No lower state came from starting with parallel or opposed spins."], "on_the_method": {"known_error": "On compounds with a large volume per atom in our tests, it missed measured formation enthalpies by 0.06 eV per atom and volumes by 1.7% on average. Its competing phases and elements may have used any of our builds. Put on one zero, their energies agreed within 0.13 meV per atom in nine of ten, but about one magnetic run in fifty ended in another state."}}, "run_times": {"relaxation_and_ground_state": ["The learned potential PET-MAD, first guess at the structure, which DFT may not use (6 atoms): 9 s on 4 vCPUs (AMD EPYC).", "r²SCAN+rVV10 single point, 8 runs (6 atoms): from 6 s (240 k-points, light settings) to 16 s (64 k-points, spin-polarised) on 4 vCPUs (Intel Xeon), summing to 88 s.", "r²SCAN+rVV10 single point, 4 runs (12 atoms, spin-polarised, light settings): from 7 s to 12 s (both of those: 120 k-points) on 16 vCPUs (AMD EPYC), summing to 35 s.", "r²SCAN+rVV10 relaxation (6 atoms, 320 k-points, 5 steps): 7 s on 16 vCPUs (AMD EPYC).", "r²SCAN+rVV10 single point with band energies (6 atoms, 320 k-points, bands at 249 k-points): 6 s on 16 vCPUs (AMD EPYC).", "r²SCAN+rVV10 single point with density of states (6 atoms, 135 k-points, 1,080-point k-mesh for the density of states): 5 s on 16 vCPUs (AMD EPYC).", "r²SCAN+rVV10+SOC single point with density of states (6 atoms, 135 k-points, 1,080-point k-mesh for the density of states): 8 s on 16 vCPUs (AMD EPYC).", "Together these used 23 vCPU-minutes."]}}